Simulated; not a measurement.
{"formula": "Ca3In", "space_group": "P6_3/mmc", "property": "optical response and colour of a metal", "method": {"name": "r²SCAN", "program": "dft", "known_error": "In our tests on 21 metals, its reflectance near 633 nm missed the measured one by 4 percentage points in the median, but by 19 to 28 in copper, TiN and AuAl₂, and in an earlier test by 38 in VN."}, "notes": ["The spectrum is that of independent particles, without local fields or spin–orbit coupling. The free electrons' damping isn't calculated, but taken as 0.1 eV. The transitions between bands are smeared by 0.1 eV, and their lifetimes, which would smooth peaks and dips, are left out.", "A reflectance is a flat surface's at normal incidence, and the colour is that of its mirror reflection in daylight. They and ε are means over polarisations. The film is free-standing and has that mean ε, and the sunlight is AM1.5G. The sphere is far smaller than the wavelength, and a value for a range is a mean over photon energy.", "The lowest plasmon is taken as the first energy at which ε₁ rises through zero with an ε₂ under 2, or under 5 if that zero is sharp. The strongest peak of energy loss can lie far higher. Over 8 eV ε₁ often grazes zero, so the plasmon can be many eV wide, and another zero could have counted. Its energy hasn't been tested against measurement."], "structure": {"cell": {"a": 7.362, "c": 5.606}, "sites": [["Ca", "6h", 0.824, 0.648, 0.25], ["In", "2c", "1/3", "2/3", 0.25]], "relaxed_in": "r²SCAN", "starting_structure": "a calculated one from the Alexandria database"}, "values": {"unscreened_plasma_energy_of_free_electrons_eV": 1.83, "least_unscreened_plasma_energy_over_polarisations_eV": 1.76, "polarisation_of_plasmon_and_onset": "none, as they are those of the mean ε", "lowest_plasmon_eV": 10.07, "interband_onset_eV": null, "reflectance_percent": {"450 nm": 44, "550 nm": 52, "633 nm": 70, "650 nm": 71}, "permittivity_at_633_nm": {"ε1": -10, "ε2": 9.6}, "interband_ε2": {"0.5 eV": 29, "0.75 eV": 23, "1 eV": 29, "1.25 eV": 36, "1.5 eV": 32, "2 eV": 8.8, "3 eV": 6.1, "5 eV": 5.3}, "plasmonic_quality_−ε1/ε2_at_633_nm": 1.1, "colour_CIELAB": {"L*": 79, "a*": 13, "b*": 11, "C*": 17}, "sunlight_absorbed_by_an_opaque_piece_percent": 42, "daylight_through_a_10_nm_film_percent": 49, "width_of_hyperbolic_range_eV": 0.0, "absorption_of_a_small_sphere_in_water_um2_per_um3": {"400 to 700 nm": 34, "700 to 1350 nm": 4.2}, "mean_interband_ε2_from_800_to_2500_nm": 30}, "ground_state": {"method": "r²SCAN", "program": "dft", "energy_above_hull_meV_per_atom": 64, "magnetic_order": "none"}, "notes_on_the_results": {"notes": ["The free electrons' plasma energy is 1.83 eV (1.9 across c and 1.8 along c). The mean ε₁ first rises through zero at 0.50 eV, but with an ε₂ of 31 that is too damped to count as a plasmon. The lowest zero that is sharp, or has little loss, is the plasmon at 10.07 eV.", "Up to 8 eV, the mean ε₂ of the transitions between bands has local peaks of 36 at 1.2 eV and 5.9 at 4.1 eV. It is already over 1 at 0.3 eV, the lowest energy that is looked at, so no onset is given. A clear window, in which it stays under 1 just above the plasmon, is looked for only where the plasmon lies under 5 eV.", "At 633 nm, depending on the polarisation, it reflects 72% across c and 66% along c, a contrast of 7 points by the unrounded values.", "Between 0.5 and 5 eV, a small sphere of it in water absorbs with its most prominent peak at 3.36 eV, where its cross-section for each volume is 63 μm² per μm³ and ε is −1.5 + 4.8i for the polarisation that absorbs most. By 5 eV that cross-section has risen further, to 96. The sphere's plasmon needs ε₁ near −3.5 and a small ε₂.", "From 3.90 eV to 4.20 eV, ε₁ is negative for one polarisation and positive for another, and that is the widest of several such stretches. But to count as hyperbolic it has to be larger in size than ε₂ in both, and no such range is 0.05 eV wide. Within that stretch it comes nearest at 4.08 eV, where ε is −0.88 + 6.1i across c and 0.31 + 5.4i along c.", "The remaining notes are on the crystal's structure and ground state.", "Another structure of this formula, one from Alexandria in space group P6_3/mmc too but with its atoms arranged differently, lies 34 meV per atom below the crystal."]}, "run_times": {"this_property": ["r²SCAN single point with independent-particle optics (8 atoms, 288 k-points, 145 bands, k·p interpolation between the k-points): 82 s on 4 vCPUs (Intel Xeon)."]}}